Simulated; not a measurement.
{"formula": "BaCaCuGa", "space_group": "R3m", "property": "one free layer's structure and bands, and the energy to peel it off the crystal", "method": {"name": "r²SCAN+rVV10", "program": "dft", "known_error": "In our tests its exfoliation energies lay within the wide scatter of measurements for three crystals and 35% under the one measurement for a fourth, and of gapless layers only graphene has been compared, whose work function it put 0.3 eV too low."}, "notes": ["The layer is polar, so its work functions are for its lower face and then its upper one, by the heights in its structure.", "The layer's values leave out spin–orbit coupling.", "The layer was relaxed with about 14 Å of vacuum between its images, keeping its symmetry, and wasn't tested for distortions or unstable vibrations. Its cell is converged to about 0.3% by its stress, with any steps made between relaxations in fixed cells.", "The space group and the ground state are the bulk crystal's, as are the sizes of the errors in the later notes, though their warnings about the method hold for the layer too."], "caution": "Some of these results are doubtful; see the notes after them.", "values": {"exfoliation_energy_meV_per_Å2": 34.9, "exfoliation_energy_meV_per_atom": 144, "layer_band_gap_eV": 0.0, "layer_work_function_eV": [2.69, 2.54], "layer_step_in_vacuum_level_eV": 0.14, "layer_magnetic_order": "none", "layer_thickness_between_outermost_nuclei_Å": 3.83, "layer_strain_when_freed_percent": 0.5, "layer_spacing_in_the_crystal_Å": 7.73, "shortest_contact_between_layers_Å": 4.54}, "structure": {"free_layer": {"layer_group_in_its_standard_setting": "p3m1", "cell": {"a": 4.391, "b": 4.391, "gamma": 120.0}, "columns": ["element", "x", "y", "height_Å"], "atoms": [["Ba", 0.0, 0.0, -1.917], ["Ca", 0.0, 0.0, 1.917], ["Cu", 0.6667, 0.3333, 0.266], ["Ga", 0.3333, 0.6667, 0.244]], "relaxed_in": "r²SCAN+rVV10"}, "bulk_crystal": {"cell": {"a": 4.371, "c": 23.185}, "sites": [["Ba", "3a", 0, 0, 0], ["Ca", "3a", 0, 0, 0.1706], ["Cu", "3a", 0, 0, 0.7631], ["Ga", "3a", 0, 0, 0.4295]], "relaxed_in": "r²SCAN+rVV10", "starting_structure": "a calculated one from the Alexandria database"}}, "ground_state": {"method": "r²SCAN+rVV10", "program": "dft", "energy_above_hull_meV_per_atom": 61, "magnetic_order": "none"}, "notes_on_the_results": {"notes": ["Those differ slightly, which adds to the error of any difference between the runs, and can by itself fail a check.", "The shortest contact between the crystal's layers is Ba–Ca, which may be partly a chemical bond, unlike those in the van der Waals crystals of our tests."]}, "run_times": {"this_property": ["r²SCAN+rVV10 single point, 4 runs (4 atoms, 1,521 k-points): 46 to 52 s each on 4 vCPUs (AMD EPYC), summing to 3.3 min.", "r²SCAN+rVV10 single point (4 atoms, 1,521 k-points): 33 s on 16 vCPUs (AMD EPYC).", "r²SCAN+rVV10 single point, 4 runs (4 atoms, 169 k-points, cell with vacuum): from 21 s to 86 s (spin-polarised) on 4 vCPUs (AMD EPYC), summing to 3.4 min.", "r²SCAN+rVV10 relaxation in a fixed cell, 3 runs (4 atoms, 169 k-points, cell with vacuum): from 54 s (3 steps) to 82 s (4 steps) on 4 vCPUs (AMD EPYC), summing to 3.2 min.", "r²SCAN+rVV10 single point with band energies (4 atoms, 169 k-points, bands at 111 k-points, cell with vacuum): 18 s on 16 vCPUs (AMD EPYC).", "Together these used 53 vCPU-minutes."]}}